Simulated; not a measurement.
{"formula": "Ca2LaPaN4", "space_group": "P2/m", "property": "effective masses", "method": {"name": "r²SCAN without spin–orbit coupling or phonons, as the bare bands' conductivity masses, averaged over each edge's carriers at 300 K", "program": "The DFT code and BoltzTraP2 26.3.1"}, "notes": ["A carrier's mass is the harmonic mean over directions.", "The distance to the next band is the least at one k-point, among the states within 0.1 eV of the edge.", "In reality an actinide's 5f bands are much changed by spin–orbit coupling and by correlation, which are left out, so the figures for any edge that is made of them are only a rough guide.", "Coordinates of k are in the reciprocal axes of the conventional cell.", "The remaining notes are on the crystal's structure and ground state.", "Few compounds of Pa have been made, so a missing competing phase is likelier than usual.", "The gap in r²SCAN is typically 20 to 30% too narrow, by our tests.", "With spin–orbit coupling a gap in r²SCAN is usually too narrow, so it needn't be nearer the real one than the gap without."], "caution": "Some of these results are doubtful; see the notes after them.", "structure": {"cell": {"a": 6.102, "b": 3.615, "c": 6.298, "beta": 110.22}, "sites": [["Ca", "1a", 0, 0, 0], ["Ca", "1f", 0, 0.5, 0.5], ["La", "1e", 0.5, 0.5, 0], ["Pa", "1g", 0.5, 0, 0.5], ["N", "2m", 0.2819, 0, 0.7235], ["N", "2n", 0.2745, 0.5, 0.274]], "relaxed_in": "r²SCAN", "starting_structure": "a calculated one from the Alexandria database"}, "values": {"electron_mass_mₑ": 0.59, "electron_masses_by_direction_mₑ": {"at 5° from [101]": 0.39, "along b": 0.52, "at 3° from [10−1]": 1.7}, "electron_density_of_states_mass_mₑ": 0.7, "effective_density_of_conduction_states_at_300_K_per_cm3": 1.5e+19, "conduction_bottom_at": "Γ", "distance_to_the_next_conduction_band_eV": 0.22, "hole_mass_mₑ": 3.2, "hole_masses_by_direction_mₑ": {"along c": 1.5, "along b": 5.9, "normal to the bc plane": 9.0}, "hole_density_of_states_mass_mₑ": 7.9, "effective_density_of_valence_states_at_300_K_per_cm3": 5.5e+20, "valence_top_at": "zone-boundary point k = (0.5, 0, 0)", "distance_to_the_next_valence_band_eV": 0.05}, "ground_state": {"method": "r²SCAN", "program": "dft", "energy_above_hull_meV_per_atom": 53, "magnetic_order": "none"}, "notes_on_the_results": {"notes": ["The valence band comes within 0.02 eV of its top at Γ too.", "HSE06 puts the valence top at zone-boundary point k = (0.5, 0, −0.5), so the holes' masses may differ from these."], "on_the_method": {"known_error": "We have no test on bands as narrow as its holes', whose masses depend strongly on the functional, and whose real carriers often hop as small polarons."}}, "run_times": {"this_property": ["r²SCAN single point with band energies (8 atoms, 80 k-points, bands at 113 k-points): 14 s on 4 vCPUs (Intel Xeon).", "r²SCAN single point with band energies, 4 runs (8 atoms, 80 k-points): from 4 s (bands at 264 k-points) to 11 s (bands at 320 k-points) on 16 vCPUs (Intel Xeon), summing to 26 s.", "BoltzTraP2, band interpolation and Boltzmann transport (8 atoms, 6 bands, 631 irreducible k-points): 9 s on 4 vCPUs (Intel Xeon).", "Together these used 8.5 vCPU-minutes."]}}